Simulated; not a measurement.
{"formula": "CaMg4Zn2", "space_group": "Cmmm", "property": "Bader charges", "method": {"name": "r²SCAN, with Bader's analysis of the density", "program": "our DFT code", "known_error": "In our tests on over 100 crystals, our DFT code's and VASP's mean charges of an element differed by 0.01 e in the median, and by about 0.3 e at most, in perchlorates, where our DFT code's match a calculation with all the electrons."}, "notes": ["Sites are numbered by element in the order of the structure's list, and are given only where an element's atoms differ by 0.05 e or more.", "A Bader charge is not an oxidation state: in a salt it's usually smaller, and in an alloy it also counts how the atoms share the space.", "Our own script averages the atoms' charges, and gives any maximum of the density on a bond between two like atoms of a non-metal or metalloid to those atoms.", "Electrons between the atoms, as in an electride, count as an atom's unless the density has a maximum there."], "values": {"mean_charges_e": {"Ca": 1.38, "Mg": 0.75, "Zn": -2.19}, "charges_of_unlike_sites_e": {"Mg1": 0.68, "Mg2": 0.82}, "mean_basin_volumes_Å3": {"Ca": 16.0, "Mg": 15.1, "Zn": 40.2}}, "structure": {"cell": {"a": 4.255, "b": 16.637, "c": 4.424}, "sites": [["Ca", "2a", 0, 0, 0], ["Mg", "4i", 0, 0.3226, 0], ["Mg", "4j", 0, 0.1796, 0.5], ["Zn", "4j", 0, 0.4264, 0.5]], "relaxed_in": "r²SCAN", "starting_structure": "a calculated one from the Alexandria database"}, "ground_state": {"method": "r²SCAN", "program": "our DFT code", "energy_above_hull_meV_per_atom": 15, "magnetic_order": "none"}, "run_times": {"this_property": ["Our DFT code, r²SCAN single point with Bader charges (7 atoms, 540 k-points): 26 s on 4 vCPUs (AMD EPYC)."]}}